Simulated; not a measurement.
{"formula": "CsAgOsBr6", "space_group": "P312", "property": "refractive index and optical absorption", "method": {"name": "r²SCAN+rVV10 by independent particles, moved to HSE06's gap, without excitons, local fields, phonons or spin–orbit coupling", "program": "dft", "known_error": "In our test on PbTe, whose gap spin–orbit coupling nearly closes, this method falsely made it a solar cell of 28% efficiency."}, "notes": ["Spin–orbit coupling, which is left out, may change the gap and this spectrum.", "The onsets share the error of HSE06's gap. In our one test on a magnet of a 4d or 5d metal HSE06's gap was about 2 eV wider than the measured one, and in 44 magnetic insulators of 3d metals it missed by 0.7 eV on average.", "The remaining notes are on the crystal's structure and ground state.", "The ground state's two gaps alone don't show whether spin–orbit coupling has inverted the bands.", "Without a U, the gap in r²SCAN+rVV10 of a compound with moments on an open d shell can be several times too narrow.", "With spin–orbit coupling a gap in r²SCAN+rVV10 is usually too narrow, unless the bands are inverted, so it needn't be nearer the real one than the gap without.", "The magnetic orders were compared without spin–orbit coupling, which is strong on Os, and can change which is lowest.", "r²SCAN+rVV10 can choose the wrong magnetic order, or give one to a crystal that really has none."], "caution": "Some of these results are doubtful; see the notes after them.", "structure": {"cell": {"a": 6.973, "c": 7.836}, "sites": [["Cs", "1a", 0, 0, 0], ["Ag", "1d", "1/3", "2/3", 0.5], ["Os", "1f", "2/3", "1/3", 0.5], ["Br", "6l", 0.3839, 0.0364, 0.6852]], "relaxed_in": "r²SCAN+rVV10", "starting_structure": "a calculated one from the Alexandria database"}, "values": {"refractive_index_at_long_wavelengths": 2.22, "electronic_permittivity": 4.92, "refractive_index_at_589_nm": 1.66, "refractive_index_at_589_nm_by_polarisation": {"across c": 1.52, "along c": 1.96}, "birefringence_at_long_wavelengths": 0.399, "birefringence_at_589_nm": 0.435, "abbe_number": null, "onset_of_direct_absorption_at_1_per_μm_eV": 1.3, "onset_above_band_gap_eV": 0.02, "onset_of_direct_absorption_at_10_per_μm_eV": 1.3, "direct_absorption_at_589_nm_per_μm": 6.9, "efficiency_of_an_ideal_solar_cell_0.5_μm_thick_by_direct_absorption_percent": 28.0}, "ground_state": {"method": "r²SCAN+rVV10", "program": "dft", "energy_above_hull_meV_per_atom": 97, "magnetic_order": "antiferromagnetic", "kind_of_order_is_decided_in_this_method": false}, "notes_on_the_results": {"notes": ["Spin–orbit coupling takes much of r²SCAN+rVV10's gap, so this spectrum, which lacks it, may be far from the real one.", "Every transition is moved up by 1.01 eV, which makes the least direct gap 1.30 eV, as in HSE06. The band gap in HSE06 is 1.27 eV, and without phonons nothing is absorbed between the two.", "The transition across r²SCAN+rVV10's least direct gap is weak: its Kane energy 2|p|²/m is 0.04 eV, as a mean over polarisations (0.07 across c and 0.00 along c). No transition at that point up to 3.0 eV higher has a mean Kane energy of 1 eV. But absorption is strong just above that gap, so the transition across the least direct gap doesn't describe the edge.", "Some polarisation reaches 1 per μm at 1.30 eV, and at 1.82 eV all of them do, a spread of 0.53 eV. By axis, it is first reached at 1.30 eV across c and 1.82 eV along c.", "Up to 8 eV, the mean ε₂, smoothed by 0.1 eV, has 6 peaks, of which the lowest in energy and the most prominent are 6.2 at 1.4 eV, 1.8 at 3.4 eV, 3.4 at 5.5 eV and 5.2 at 7.2 eV.", "Light of 589 nm lies above the direct gap, so the index there is the real part of a complex one, which we haven't tested and which can change fast with the wavelength. The mean index doesn't rise from 656 nm to 486, where it is 2.29 and 1.96, so it has no Abbe number.", "Sunlight (AM1.5G) offers 36.7 mA/cm² above the band gap of 1.27 eV, of which a film 500 nm thick on a mirror, with no reflection at its front, absorbs 31.3. With only the radiative loss of a perfect absorber with that gap, a film's efficiency would be 28.0%. That is as uncertain as the absorption near the edge.", "The shift exceeds the gap that it corrects, so the strength of the absorption near the edge is uncertain. Where that absorption is strong, the index is uncertain too, even at long wavelengths. In a magnet one shift for all transitions is crude, and those within an ion's own shell, which colour many such crystals, are missing. If p, d or f levels of Os form a band edge, spin–orbit coupling mixes them, which can brighten a weak or forbidden transition, though not one that parity forbids, and can shrink the spread between polarisations.", "The remaining notes are on the crystal's structure and ground state.", "The magnetic order is undecided, since the lowest states are too close to rank with confidence.", "The gap depends on the order: in r²SCAN+rVV10 and on the same k-points, another state, with a net moment of 2.0 μB per formula unit, has a gap that is 0.05 eV narrower."]}, "run_times": {"this_property": ["HSE06 single point with band energies (18 atoms, 12 k-points, bands at 3 k-points, spin-polarised): 2.4 min on 16 vCPUs (Intel Xeon).", "r²SCAN+rVV10 single point with independent-particle optics (18 atoms, 75 k-points, 208 bands, k·p interpolation between the k-points, spin-polarised): 2.0 min on 16 vCPUs (Intel Xeon).", "r²SCAN+rVV10 single point with independent-particle optics (18 atoms, 75 k-points, 1 k-point for the optics, 35 empty bands, spin-polarised): 57 s on 16 vCPUs (Intel Xeon).", "Together these used 86 vCPU-minutes."]}}